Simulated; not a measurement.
{"material": "amorphous SiO₂/largely crystalline HfO₂ with an oxide layer of Mg, at 3.6×10¹⁴ cations/cm²", "family": "thinner and thicker dipole layers between amorphous silica and largely crystalline hafnia", "design": {"dopant": "Mg", "codopant": null, "share": 50, "cations": 4}, "added_cations_1e14_per_cm2": {"Mg": 3.63}, "method": "Learned potentials made this structure. NEP89 quenched the two films, and PET-MAD relaxed them, and then, with every mass set to 25 u, melted the middle of the stack at 5000 K, held it at 3200 K for 4.5 ps, cooled it to 1400 K in 9 ps and then to 100 K, and relaxed it. r²SCAN at 500 eV (PAW, Γ point, dipole correction) then relaxed it for up to 12 steps, towards 0.12 eV/Å. Atoms tagged 0 stayed where the potentials put them, and those tagged 2 moved as one body. The undoped stacks' and crystalline oxides' values were calculated beforehand in the DFT code, with the same PAW files. A threshold shift is the vacuum step of a blank, which is the same stack with a layer of HfO₂, less this stack's. The blank's layer has as many cations as this one. What HSE06 adds to the blank is taken from a blank with eight. No cell was tested for whether bonds still join the silica to the hafnia.", "check_against_measurements": "At this dose the method failed its check. With La, Al and Y, mean shifts from the blank were 0.165 V off, where predicting no shift gives 0.166, though the three came out in the measured order. From the stack with no layer, which wasn't the check's zero, they were 0.05 V off. The measured values were interpolated or scaled from other doses, and the other elements and quantities are unchecked at this one. Measured with Mg alone, in other stacks: −0.2 V (Ritzenthaler et al., ICICDT 2015) and −0.5 V (Sato et al., VLSI Symposium 2008), both at unknown doses.", "limits": "There is no silicon channel, gate metal or fixed charge, and the layer was put at the interface by hand. The potentials have no explicit long-range electrostatics. PET-MAD's energies favour large dipoles more than r²SCAN's do, so it probably exaggerates differences between layers. The slab's free faces can set its gap. The melt's height is fixed by an assumed volume for each oxide, which the added thickness mostly repeats.", "note": "This is one small glass. Its step scatters from glass to glass by 0.6 to 1.2 V, depending on the layer, so only the mean of many is a prediction. A state's shares are as the DFT code divides it among the atoms, and another division would give other shares.", "zero_of_the_shifts": "The blank only adds HfO₂ to HfO₂, which should shift nothing, yet its vacuum step lies 0.21 ± 0.05 V from that of the stack with no layer, for an unknown cause. So the zero of these shifts is unsure by about that much, and those from the blank were mostly more negative than the measured ones.", "threshold_shift_of_all_cells_V": {"mean": -0.235, "standard_error": 0.078, "cells": 127, "mean_from_the_stack_with_no_layer": -0.021}, "r2SCAN": {"vacuum_step_hafnia_less_silica_eV": -1.33, "slab_gap_eV": 4.119, "highest_filled_state_shares": {"O": 0.94, "Si": 0.0, "Hf": 0.04, "Mg": 0.01}, "lowest_empty_state_shares": {"O": 0.4, "Si": 0.0, "Hf": 0.6, "Mg": 0.0}, "threshold_shift_V": 0.414, "largest_force_left_eV_per_angstrom": 0.115, "dopants": {"Mg": {"effective_coordination_number": 4.18, "oxygen_bond_angstrom": 2.031, "share_of_its_oxygens_on_Si": 0.44, "share_of_its_oxygens_on_Hf": 0.72}}, "Si_O_Si_bridges": 43, "oxygens_on_one_Si": 10, "O_O_bonds": 0}, "structure_from_the_learned_potentials": {"cell_angstrom": [10.5, 10.5, 27.0], "elements": "O Si O O O O O O Si Si O O O Si O O O Si O O Si O O O Si Si O Si Si Si Si O O O O O O Si Si O Si O Si O O O O O Si Si O O O Si O O O Si O O Si O Si O O Si Si O O O O O Hf O O O Hf O O O O O O O O O Hf O Hf O O O O O O O Hf O O O O O Hf O Hf O O O Hf O Hf Hf Hf O O O Hf O Hf Hf O O O Hf Hf O Hf O Hf O O Hf O O O Hf O Hf Hf Hf O Hf O O O Mg O O O Mg Mg Mg", "tags": "11000011000111110101000110110001100010001001010111000100100101010110100021211122221122221212212211122111121222221212111121122122212211111212211111111111", "positions_angstrom": [[0.089, 4.101, 12.352], [0.78, 1.202, 9.251], [7.84, 9.416, 5.609], [8.157, 5.403, 7.398], [1.144, 0.239, 5.855], [3.814, 4.537, 5.596], [6.373, 8.765, 10.31], [6.588, 0.884, 9.724], [5.002, 1.686, 6.131], [2.759, 5.348, 6.559], [5.724, 2.92, 5.385], [4.663, 4.129, 12.185], [4.234, 10.113, 9.682], [3.189, 10.401, 10.934], [7.989, 7.037, 11.412], [3.0, 6.08, 11.255], [7.448, 3.324, 8.906], [9.354, 6.756, 10.542], [1.737, 1.59, 7.978], [3.9, 1.219, 11.72], [8.158, 5.497, 5.77], [0.932, 2.723, 5.657], [3.029, 6.828, 5.977], [9.204, 5.371, 9.66], [0.043, 5.564, 13.039], [9.995, 9.21, 8.661], [9.815, 8.216, 9.945], [0.845, 2.821, 11.666], [6.322, 9.556, 6.175], [4.019, 7.942, 6.593], [8.679, 4.283, 8.448], [5.279, 5.58, 9.939], [0.031, 6.601, 11.701], [1.177, 5.092, 6.457], [6.14, 9.698, 7.793], [0.122, 8.522, 5.612], [0.577, 1.591, 12.669], [4.744, 5.787, 8.455], [5.435, 4.437, 5.84], [9.903, 0.354, 8.71], [4.483, 5.636, 11.381], [5.652, 0.36, 5.514], [0.051, 3.935, 6.235], [5.404, 6.808, 12.103], [9.838, 3.474, 7.63], [4.911, 2.896, 9.985], [8.956, 8.503, 7.648], [1.76, 0.341, 10.228], [2.946, 9.358, 16.699], [6.134, 2.312, 9.07], [4.578, 7.365, 8.029], [5.369, 8.294, 5.761], [9.338, 4.465, 5.281], [6.591, 7.866, 11.623], [8.583, 6.984, 5.37], [2.973, 9.179, 6.502], [0.229, 2.436, 10.172], [1.333, 9.26, 6.459], [5.412, 1.902, 7.676], [2.4, 3.211, 11.318], [9.041, 8.372, 6.027], [6.672, 8.658, 13.034], [1.845, 1.586, 6.358], [9.342, 9.547, 13.879], [5.596, 4.886, 7.402], [3.968, 2.804, 11.321], [5.815, 9.976, 9.362], [3.397, 1.702, 5.948], [9.298, 5.973, 13.966], [3.217, 5.222, 8.141], [0.969, 8.95, 8.016], [6.674, 5.241, 5.141], [6.565, 7.707, 21.433], [1.717, 8.366, 17.074], [0.022, 5.968, 21.806], [4.305, 6.015, 18.196], [5.233, 7.856, 14.392], [7.443, 0.558, 16.504], [2.463, 9.464, 21.853], [5.268, 9.456, 21.802], [2.782, 4.209, 20.029], [0.062, 4.22, 19.843], [4.622, 1.013, 16.177], [9.416, 2.393, 18.161], [2.464, 5.958, 21.847], [8.038, 0.71, 20.042], [6.564, 0.707, 21.429], [7.71, 9.46, 21.859], [0.156, 4.179, 17.732], [0.069, 0.711, 19.846], [3.662, 8.828, 15.349], [0.014, 2.471, 21.797], [2.788, 0.709, 20.038], [6.789, 6.021, 17.494], [5.319, 7.701, 19.844], [8.04, 7.714, 20.048], [9.727, 0.902, 13.985], [2.006, 3.401, 15.17], [6.69, 2.567, 17.869], [5.311, 4.206, 19.836], [2.458, 2.463, 21.848], [4.037, 9.316, 17.975], [5.832, 0.699, 17.715], [9.716, 9.495, 18.053], [3.126, 2.27, 16.507], [0.07, 7.725, 19.853], [1.269, 5.704, 16.919], [8.034, 4.215, 20.036], [3.902, 5.958, 20.32], [7.705, 2.46, 21.848], [9.152, 5.964, 20.332], [1.314, 4.212, 21.426], [2.471, 5.27, 15.345], [5.317, 0.703, 19.841], [2.141, 0.322, 16.736], [5.267, 5.952, 21.798], [5.585, 7.687, 17.806], [10.05, 1.199, 15.936], [0.02, 7.59, 17.641], [8.109, 5.74, 15.903], [5.263, 2.459, 21.795], [4.119, 6.182, 14.527], [1.439, 6.037, 13.739], [1.32, 7.714, 21.436], [1.315, 0.713, 21.431], [6.81, 4.04, 15.82], [3.904, 9.46, 20.325], [7.71, 5.957, 21.857], [9.148, 2.464, 20.323], [9.512, 5.894, 18.247], [0.02, 9.472, 21.817], [3.898, 2.46, 20.318], [1.458, 2.583, 17.772], [6.779, 6.35, 14.502], [6.679, 9.333, 18.282], [8.117, 2.425, 16.256], [9.389, 4.154, 16.189], [6.56, 4.208, 21.424], [0.31, 0.848, 17.715], [9.156, 9.464, 20.337], [2.789, 7.712, 20.041], [5.512, 4.274, 17.673], [6.226, 8.357, 15.986], [9.045, 7.601, 16.207], [2.938, 9.14, 11.866], [8.463, 7.855, 13.829], [4.213, 4.106, 16.09], [4.138, 2.586, 18.236], [8.213, 2.075, 14.262], [1.998, 7.462, 12.02], [8.017, 9.258, 16.777], [5.509, 4.735, 14.491]]}, "structure_after_r2SCAN": {"cell_angstrom": [10.5, 10.5, 27.0], "elements": "O Si O O O O O O Si Si O O O Si O O O Si O O Si O O O Si Si O Si Si Si Si O O O O O O Si Si O Si O Si O O O O O Si Si O O O Si O O O Si O O Si O Si O O Si Si O O O O O Hf O O O Hf O O O O O O O O O Hf O Hf O O O O O O O Hf O O O O O Hf O Hf O O O Hf O Hf Hf Hf O O O Hf O Hf Hf O O O Hf Hf O Hf O Hf O O Hf O O O Hf O Hf Hf Hf O Hf O O O Mg O O O Mg Mg Mg", "tags": "11000011000111110101000110110001100010001001010111000100100101010110100021211122221122221212212211122111121222221212111121122122212211111212211111111111", "positions_angstrom": [[0.218, 4.034, 12.278], [0.806, 1.168, 9.241], [7.84, 9.416, 5.609], [8.157, 5.403, 7.398], [1.144, 0.239, 5.855], [3.814, 4.537, 5.596], [6.512, 8.729, 10.194], [6.653, 0.873, 9.701], [5.002, 1.686, 6.131], [2.759, 5.348, 6.559], [5.724, 2.92, 5.385], [4.758, 4.136, 12.148], [4.308, 10.098, 9.732], [3.233, 10.411, 10.948], [8.105, 6.984, 11.38], [3.114, 6.121, 11.192], [7.448, 3.324, 8.906], [9.459, 6.723, 10.493], [1.737, 1.59, 7.978], [3.94, 1.233, 11.734], [8.158, 5.497, 5.77], [0.932, 2.723, 5.657], [3.029, 6.828, 5.977], [9.257, 5.342, 9.631], [0.235, 5.506, 12.904], [9.995, 9.21, 8.661], [9.851, 8.209, 9.932], [0.979, 2.788, 11.578], [6.322, 9.556, 6.175], [4.019, 7.942, 6.593], [8.679, 4.283, 8.448], [5.357, 5.55, 9.9], [0.182, 6.546, 11.584], [1.177, 5.092, 6.457], [6.14, 9.698, 7.793], [0.122, 8.522, 5.612], [0.826, 1.519, 12.54], [4.744, 5.787, 8.455], [5.435, 4.437, 5.84], [9.903, 0.354, 8.71], [4.578, 5.643, 11.34], [5.652, 0.36, 5.514], [0.051, 3.935, 6.235], [5.532, 6.83, 12.005], [9.838, 3.474, 7.63], [4.972, 2.881, 9.97], [8.956, 8.503, 7.648], [1.819, 0.316, 10.189], [3.188, 9.242, 16.451], [6.171, 2.291, 9.051], [4.578, 7.365, 8.029], [5.369, 8.294, 5.761], [9.338, 4.465, 5.281], [6.736, 7.862, 11.514], [8.583, 6.984, 5.37], [2.973, 9.179, 6.502], [0.282, 2.425, 10.129], [1.333, 9.26, 6.459], [5.412, 1.902, 7.676], [2.5, 3.247, 11.194], [9.041, 8.372, 6.027], [6.826, 8.694, 12.888], [1.845, 1.586, 6.358], [9.618, 9.334, 13.519], [5.596, 4.886, 7.402], [4.044, 2.801, 11.295], [5.87, 9.974, 9.357], [3.397, 1.702, 5.948], [9.487, 5.878, 13.817], [3.217, 5.222, 8.141], [0.969, 8.95, 8.016], [6.674, 5.241, 5.141], [6.862, 7.56, 21.142], [1.974, 8.246, 16.836], [0.318, 5.821, 21.515], [4.568, 5.873, 17.902], [5.424, 7.804, 14.18], [7.702, 0.409, 16.237], [2.76, 9.317, 21.562], [5.565, 9.309, 21.512], [3.079, 4.062, 19.738], [0.359, 4.073, 19.552], [4.899, 0.897, 15.867], [9.702, 2.246, 17.868], [2.761, 5.812, 21.556], [8.335, 0.563, 19.751], [6.861, 0.56, 21.138], [8.007, 9.314, 21.568], [0.422, 4.028, 17.444], [0.366, 0.564, 19.555], [3.859, 8.757, 15.072], [0.311, 2.325, 21.506], [3.085, 0.562, 19.747], [7.052, 5.882, 17.25], [5.616, 7.554, 19.553], [8.337, 7.567, 19.757], [9.942, 0.698, 13.718], [2.284, 3.301, 14.868], [6.966, 2.429, 17.566], [5.608, 4.059, 19.546], [2.755, 2.316, 21.557], [4.307, 9.2, 17.693], [6.084, 0.558, 17.422], [9.988, 9.36, 17.791], [3.402, 2.146, 16.208], [0.367, 7.578, 19.562], [1.516, 5.58, 16.665], [8.331, 4.068, 19.745], [4.199, 5.811, 20.029], [8.002, 2.314, 21.557], [9.449, 5.817, 20.041], [1.611, 4.066, 21.135], [2.742, 5.152, 15.118], [5.614, 0.556, 19.55], [2.412, 0.207, 16.49], [5.564, 5.805, 21.507], [5.864, 7.546, 17.539], [10.293, 0.997, 15.653], [0.277, 7.444, 17.366], [8.382, 5.596, 15.666], [5.56, 2.312, 21.504], [4.349, 6.108, 14.324], [1.624, 5.995, 13.594], [1.617, 7.567, 21.145], [1.612, 0.566, 21.14], [7.081, 3.925, 15.53], [4.2, 9.313, 20.034], [8.007, 5.81, 21.566], [9.445, 2.317, 20.032], [9.762, 5.741, 17.944], [0.317, 9.325, 21.526], [4.195, 2.313, 20.027], [1.731, 2.454, 17.461], [7.013, 6.295, 14.292], [6.951, 9.189, 18.046], [8.369, 2.277, 15.952], [9.657, 3.989, 15.901], [6.857, 4.061, 21.134], [0.58, 0.71, 17.432], [9.453, 9.317, 20.046], [3.086, 7.565, 19.75], [5.792, 4.135, 17.394], [6.452, 8.285, 15.755], [9.282, 7.492, 15.965], [2.99, 9.163, 11.894], [8.602, 7.729, 13.654], [4.484, 3.988, 15.821], [4.421, 2.43, 17.938], [8.43, 1.874, 13.976], [2.111, 7.465, 12.039], [8.279, 9.128, 16.568], [5.757, 4.672, 14.244]]}, "run_times": ["melt and quench of 2 cells with the learned potential PET-MAD, 64 runs (152 atoms): 2,771 to 5,399 s each on 4 vCPUs (AMD EPYC, Intel Xeon).", "r²SCAN relaxation, 128 runs (152 atoms): 72 to 537 s each on 16 vCPUs (AMD EPYC, Intel Xeon).", "HSE06 single point, 4 runs (152 atoms): 340 to 747 s each on 16 vCPUs (AMD EPYC, Intel Xeon)."]}